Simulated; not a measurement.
{"material": "AgTa₀.₅Nb₀.₅O₃/PbTiO₃ on PrScO₃(001)", "family": "junctions of perovskite oxides", "design": {"substrate": "PrScO3", "face": "001", "first": "AgTa0.5Nb0.5O3", "second": "PbTiO3"}, "junction": "AgTa₀.₅Nb₀.₅O₃/PbTiO₃ on PrScO₃(001)", "structure": "perovskite", "substrate": "PrScO₃", "face": "(001)", "method": {"program": "dft", "version": "0.2.0 for most permittivities and relaxations of superlattices", "settings": "PAW at 520 eV. Each layer is relaxed in r²SCAN as a strained bulk crystal. Its band edges are those of a dielectric-dependent hybrid, which is PBE0 with its share of exact exchange set once to the inverse of the layer's electronic permittivity in r²SCAN. r²SCAN adds the shifts from a finer k-mesh and from spin–orbit coupling. The potentials at the atoms of an r²SCAN superlattice line up the two layers, whose middles are held while the interfaces relax, and the barriers are the mean of its two interfaces'."}, "check_against_measurements": {"summary": "The barrier for holes was compared with five measured junctions (Schafranek et al., 2011; Treske et al., 2015; Baniecki et al., 2017; Kim et al., 2019; Hoffmann et al., 2026), which are too few for a verdict. Two of the five are photoemission values that their authors think 0.3 and 0.4 eV too small, and two more junctions were left out since laboratories disagree. Its mean error was 0.58 eV in a value, more than the measured values' mean size of 0.34 eV, and 0.43 eV in a change between two junctions, which beats predicting no change (0.73 eV) only through one of the five. Two barriers calculated as 1.1 eV were measured as 0.16 and 0.30 eV, and one calculated as −0.54 eV as 0.15 eV. HSE06, which hadn't been chosen beforehand, did better on the same five, with 0.37 eV in a value and 0.16 eV in a change. The barrier for electrons did worse than predicting no change, with a mean error of 1.2 eV on six junctions, whose values were derived from valence offsets and gaps, or from tunnelling fits that their authors call underestimates (Kim et al., 2017 and 2019; Cho et al., 2021). Alloys and the gaps are unchecked.", "properties": {"barrier for holes": {"bar": "missed, with too few cases, an error in a change of 0.43 eV, against a bar of 0.35 and 0.73 for predicting no change, and an error in a value of 0.58 eV, against a bar of 0.17", "least_change_taken_as_resolved": "0.75 eV"}}, "failed": {"barrier for electrons": "an error in a change of 0.83 eV, against a bar of 0.13 and 0.27 for predicting no change"}}, "warnings": "An alloy is one small ordered cell, the interfaces are undoped, and the atoms don't vibrate. Whether a layer could be grown, or would relax its strain, separate or take another structure, is untested. Each bulk layer keeps a centre of inversion, so a ferroelectric is calculated unpolarised. The superlattice's free planes can polarise. In five junctions with a titanate, barring their moves in the plane changed the r²SCAN line-up by up to 0.05 eV. Relaxed in the DFT code's r²SCAN, eleven alloys' lattice constants lay from 0.1% below to 0.8% above the interpolated ones, so an alloy's strains can be out by that much. Two B cations in equal amounts are in rock-salt order, whose gap may be far from a random alloy's. The layers share an AO plane at one interface and a BO₂ plane at the other, and the barriers are the mean of the two. Those planes leave no charge even where the cations' valences differ, so any electron gas is left out.", "definitions": "The barrier for electrons is the second layer's conduction edge less the first's, and that for holes is the first's valence edge less the second's. Of the four methods, the last is the result, and the only one that the check against measurements speaks of. The substrate only sets the lattice in the plane. Strain is positive under tension, against a lattice that in an alloy is interpolated linearly between calculated ones.", "barriers_from_the_first_layer_into_the_second_eV": {"r²SCAN": {"electrons": 0.108, "holes": -0.213}, "HSE06": {"electrons": 0.289, "holes": -0.56}, "dielectric-dependent hybrid": {"electrons": 0.139, "holes": -0.527}, "that hybrid with spin–orbit coupling": {"electrons": 0.109, "holes": -0.434}}, "calculated_alignment": "staggered (type II)", "layers": [{"material": "AgTa₀.₅Nb₀.₅O₃", "is_an_ordered_model_of_an_alloy": true, "strains_along_the_cell_vectors_in_the_plane_percent": [2.77, 2.77], "principal_strains_in_the_plane_percent": [2.77, 2.77], "strain_along_the_growth_percent": -1.32, "mean_bonds_A": {"Ta–O": 2.009, "Nb–O": 2.014}, "mean_B_O_B_angles_degrees": {"in the plane": 166.5, "across the plane": 159.0}, "electronic_permittivity_r2scan": 6.49, "share_of_exact_exchange": 0.154, "orbitals_of_the_edges_r2scan": {"valence": {"O 2p": 0.627, "Ag 4d": 0.373}, "conduction": {"Ta 5d": 0.4, "Nb 4d": 0.591}}, "gap_eV": {"r²SCAN": 1.798, "HSE06": 2.786, "dielectric-dependent hybrid": 2.718, "that hybrid with spin–orbit coupling": 2.628}, "structure_before_relaxing_A": {"symbols": ["O", "O", "O", "O", "O", "O", "O", "O", "O", "O", "O", "O", "Ta", "Nb", "Nb", "Ta", "Ag", "Ag", "Ag", "Ag"], "cell": [[5.708, 0.0, 0.0], [0.0, 5.708, 0.0], [0.0, 0.0, 7.72715]], "positions": [[1.2843, 1.5697, -0.193167], [4.1383, 1.2843, 0.193167], [1.5697, 4.4237, -0.193167], [4.4237, 4.1383, 0.193167], [0.285417, 0.0, 1.931787], [2.568583, 2.854, 1.931787], [1.2843, 1.5697, 4.056742], [4.1383, 1.2843, 3.670407], [1.5697, 4.4237, 4.056742], [4.4237, 4.1383, 3.670407], [-0.285417, 0.0, 5.795362], [3.139417, 2.854, 5.795362], [0.0, 0.0, 0.0], [2.854, 2.854, 0.0], [0.0, 0.0, 3.863575], [2.854, 2.854, 3.863575], [2.854, 0.0, 1.931787], [0.0, 2.854, 1.931787], [2.854, 0.0, 5.795362], [0.0, 2.854, 5.795362]]}, "structure_after_relaxing_A": {"symbols": ["O", "O", "O", "O", "O", "O", "O", "O", "O", "O", "O", "O", "Ta", "Nb", "Nb", "Ta", "Ag", "Ag", "Ag", "Ag"], "cell": [[5.708, 0.0, 0.0], [0.0, 5.708, 0.0], [0.005128, 0.0, 7.751362]], "positions": [[1.427726, 1.424602, 7.513123], [4.28405, 1.423309, 0.238231], [1.429078, 4.284691, 7.513131], [4.285402, 4.283398, 0.238239], [0.360015, 0.000192, 1.940175], [2.49655, 2.854192, 1.935506], [1.432614, 1.430691, 4.113912], [4.279162, 1.429398, 3.637442], [1.433967, 4.278602, 4.11392], [4.280514, 4.277309, 3.63745], [5.353114, -0.000192, 5.811187], [3.216579, 2.853808, 5.815857], [-0.0, -0.0, 0.0], [2.854, 2.854, -0.0], [0.002564, -0.0, 3.875681], [2.856564, 2.854, 3.875681], [2.882587, -0.000113, 1.937209], [-0.026023, 2.853887, 1.938473], [2.830542, 0.000113, 5.814154], [0.031151, 2.854113, 5.81289]]}}, {"material": "PbTiO₃", "is_an_ordered_model_of_an_alloy": false, "strains_along_the_cell_vectors_in_the_plane_percent": [2.59, 2.59], "principal_strains_in_the_plane_percent": [2.59, 2.59], "strain_along_the_growth_percent": -2.06, "mean_bonds_A": {"Ti–O": 1.993}, "mean_B_O_B_angles_degrees": {"in the plane": 172.3, "across the plane": 170.1}, "electronic_permittivity_r2scan": 7.64, "share_of_exact_exchange": 0.131, "orbitals_of_the_edges_r2scan": {"valence": {"O 2p": 0.743, "Pb 6s": 0.255}, "conduction": {"O 2p": 0.006, "Ti 3d": 0.992}}, "gap_eV": {"r²SCAN": 1.693, "HSE06": 2.516, "dielectric-dependent hybrid": 2.33, "that hybrid with spin–orbit coupling": 2.304}, "structure_before_relaxing_A": {"symbols": ["O", "O", "O", "O", "O", "O", "O", "O", "O", "O", "O", "O", "Ti", "Ti", "Ti", "Ti", "Pb", "Pb", "Pb", "Pb"], "cell": [[5.708, 0.0, 0.0], [0.0, 5.708, 0.0], [0.0, 0.0, 7.749282]], "positions": [[1.2843, 1.5697, -0.193724], [4.1383, 1.2843, 0.193724], [1.5697, 4.4237, -0.193724], [4.4237, 4.1383, 0.193724], [0.285411, 0.0, 1.93732], [2.568589, 2.854, 1.93732], [1.2843, 1.5697, 4.068365], [4.1383, 1.2843, 3.680917], [1.5697, 4.4237, 4.068365], [4.4237, 4.1383, 3.680917], [-0.285411, 0.0, 5.811961], [3.139411, 2.854, 5.811961], [0.0, 0.0, 0.0], [2.854, 2.854, 0.0], [0.0, 0.0, 3.874641], [2.854, 2.854, 3.874641], [2.854, 0.0, 1.93732], [0.0, 2.854, 1.93732], [2.854, 0.0, 5.811961], [0.0, 2.854, 5.811961]]}, "structure_after_relaxing_A": {"symbols": ["O", "O", "O", "O", "O", "O", "O", "O", "O", "O", "O", "O", "Ti", "Ti", "Ti", "Ti", "Pb", "Pb", "Pb", "Pb"], "cell": [[5.708, 0.0, 0.0], [0.0, 5.708, 0.0], [0.0, 0.0, 7.706735]], "positions": [[1.42673, 1.427268, 7.57139], [4.28073, 1.426732, 0.135345], [1.42727, 4.281268, 7.57139], [4.28127, 4.280732, 0.135345], [0.167413, -7e-06, 1.926684], [2.686587, 2.853993, 1.926684], [1.42673, 1.427268, 3.988713], [4.28073, 1.426732, 3.718022], [1.42727, 4.281268, 3.988713], [4.28127, 4.280732, 3.718022], [5.540587, 7e-06, 5.780051], [3.021413, 2.854007, 5.780051], [0.0, 0.0, 0.0], [2.854, 2.854, 0.0], [0.0, 0.0, 3.853368], [2.854, 2.854, 3.853368], [2.895014, -2.8e-05, 1.926684], [-0.041014, 2.853972, 1.926684], [2.812986, 2.8e-05, 5.780051], [0.041014, 2.854028, 5.780051]]}}], "superlattice": {"thicknesses_A": {"AgTa₀.₅Nb₀.₅O₃": 21.3, "PbTiO₃": 25.0}, "atoms_held": [1, 3, 6, 8, 11, 14, 17, 20, 23, 26, 29, 31, 34, 36, 39, 42, 45, 48, 51, 53, 56, 59, 63, 66, 70, 73, 76, 79, 82, 85, 89, 92, 95, 98, 102, 105, 108, 111, 115, 118], "structure_before_relaxing_A": {"symbols": ["O", "O", "O", "O", "O", "O", "O", "O", "O", "O", "O", "O", "O", "O", "O", "O", "O", "O", "O", "O", "O", "O", "O", "O", "O", "O", "O", "O", "O", "O", "O", "O", "O", "Ta", "Ta", "Ta", "Nb", "Nb", "Nb", "Nb", "Nb", "Ta", "Ta", "Ta", "Ag", "Ag", "Ag", "Ag", "Ag", "Ag", "Ag", "Ag", "Ag", "Ag", "Ag", "O", "O", "O", "O", "O", "O", "O", "O", "O", "O", "O", "O", "O", "O", "O", "O", "O", "O", "O", "O", "O", "O", "O", "O", "O", "O", "O", "O", "O", "O", "O", "O", "O", "O", "O", "O", "O", "O", "O", "Ti", "Ti", "Ti", "Ti", "Ti", "Ti", "Ti", "Ti", "Ti", "Ti", "Ti", "Ti", "Ti", "Pb", "Pb", "Pb", "Pb", "Pb", "Pb", "Pb", "Pb", "Pb", "Pb", "Pb", "Pb", "Pb"], "cell": [[5.708, 0.0, 0.0], [0.0, 5.708, 0.0], [0.014102, 0.0, 46.363134]], "positions": [[1.4367, 1.424602, 46.124895], [1.427726, 1.424602, 7.513123], [1.432854, 1.424602, 15.264485], [4.289178, 1.423309, 7.989593], [4.294306, 1.423309, 15.740955], [1.438052, 4.284691, 46.124903], [1.429078, 4.284691, 7.513131], [1.434206, 4.284691, 15.264493], [4.29053, 4.283398, 7.989601], [4.295658, 4.283398, 15.740963], [0.360015, 0.000192, 1.940175], [0.365143, 0.000192, 9.691537], [0.370271, 0.000192, 17.442899], [2.49655, 2.854192, 1.935506], [2.501678, 2.854192, 9.686868], [2.506806, 2.854192, 17.43823], [1.432614, 1.430691, 4.113912], [1.437742, 1.430691, 11.865274], [1.44287, 1.430691, 19.616636], [4.279162, 1.429398, 3.637442], [4.28429, 1.429398, 11.388804], [4.289418, 1.429398, 19.140166], [1.433967, 4.278602, 4.11392], [1.439095, 4.278602, 11.865282], [1.444223, 4.278602, 19.616644], [4.280514, 4.277309, 3.63745], [4.285642, 4.277309, 11.388812], [4.29077, 4.277309, 19.140174], [5.353114, 5.707808, 5.811187], [5.358242, 5.707808, 13.562549], [3.216579, 2.853808, 5.815857], [3.221707, 2.853808, 13.567219], [3.226835, 2.853808, 21.318581], [-0.0, 0.0, -0.0], [0.005128, 0.0, 7.751362], [0.010256, 0.0, 15.502724], [2.859128, 2.854, 7.751362], [2.864256, 2.854, 15.502724], [0.002564, 0.0, 3.875681], [0.007692, 0.0, 11.627043], [0.01282, 0.0, 19.378405], [2.856564, 2.854, 3.875681], [2.861692, 2.854, 11.627043], [2.86682, 2.854, 19.378405], [2.882587, 5.707887, 1.937209], [2.887715, 5.707887, 9.688571], [2.892843, 5.707887, 17.439933], [5.681977, 2.853887, 1.938473], [5.687105, 2.853887, 9.689835], [5.692233, 2.853887, 17.441197], [2.830542, 0.000113, 5.814154], [2.83567, 0.000113, 13.565516], [0.031151, 2.854113, 5.81289], [0.036279, 2.854113, 13.564252], [0.041407, 2.854113, 21.315614], [1.440832, 1.427268, 23.107584], [1.440832, 1.427268, 30.814319], [1.440832, 1.427268, 38.521054], [4.294832, 1.426732, 23.378274], [4.294832, 1.426732, 31.085009], [4.294832, 1.426732, 38.791744], [4.28073, 1.426732, 0.135345], [1.441372, 4.281268, 23.107584], [1.441372, 4.281268, 30.814319], [1.441372, 4.281268, 38.521054], [4.295372, 4.280732, 23.378274], [4.295372, 4.280732, 31.085009], [4.295372, 4.280732, 38.791744], [4.28127, 4.280732, 0.135345], [0.181515, 5.707993, 25.169613], [0.181515, 5.707993, 32.876348], [0.181515, 5.707993, 40.583083], [2.700689, 2.853993, 25.169613], [2.700689, 2.853993, 32.876348], [2.700689, 2.853993, 40.583083], [1.440832, 1.427268, 27.231642], [1.440832, 1.427268, 34.938377], [1.440832, 1.427268, 42.645112], [4.294832, 1.426732, 26.960951], [4.294832, 1.426732, 34.667686], [4.294832, 1.426732, 42.374421], [1.441372, 4.281268, 27.231642], [1.441372, 4.281268, 34.938377], [1.441372, 4.281268, 42.645112], [4.295372, 4.280732, 26.960951], [4.295372, 4.280732, 34.667686], [4.295372, 4.280732, 42.374421], [5.554689, 7e-06, 21.316245], [5.554689, 7e-06, 29.02298], [5.554689, 7e-06, 36.729715], [5.554689, 7e-06, 44.43645], [3.035515, 2.854007, 29.02298], [3.035515, 2.854007, 36.729715], [3.035515, 2.854007, 44.43645], [0.014102, 0.0, 23.242929], [0.014102, 0.0, 30.949664], [0.014102, 0.0, 38.656399], [2.868102, 2.854, 23.242929], [2.868102, 2.854, 30.949664], [2.868102, 2.854, 38.656399], [2.854, 2.854, -0.0], [0.014102, 0.0, 27.096297], [0.014102, 0.0, 34.803032], [0.014102, 0.0, 42.509767], [2.868102, 2.854, 27.096297], [2.868102, 2.854, 34.803032], [2.868102, 2.854, 42.509767], [2.909116, 5.707972, 25.169613], [2.909116, 5.707972, 32.876348], [2.909116, 5.707972, 40.583083], [5.681088, 2.853972, 25.169613], [5.681088, 2.853972, 32.876348], [5.681088, 2.853972, 40.583083], [2.827088, 2.8e-05, 21.316245], [2.827088, 2.8e-05, 29.02298], [2.827088, 2.8e-05, 36.729715], [2.827088, 2.8e-05, 44.43645], [0.055116, 2.854028, 29.02298], [0.055116, 2.854028, 36.729715], [0.055116, 2.854028, 44.43645]]}, "structure_after_relaxing_A": {"symbols": ["O", "O", "O", "O", "O", "O", "O", "O", "O", "O", "O", "O", "O", "O", "O", "O", "O", "O", "O", "O", "O", "O", "O", "O", "O", "O", "O", "O", "O", "O", "O", "O", "O", "Ta", "Ta", "Ta", "Nb", "Nb", "Nb", "Nb", "Nb", "Ta", "Ta", "Ta", "Ag", "Ag", "Ag", "Ag", "Ag", "Ag", "Ag", "Ag", "Ag", "Ag", "Ag", "O", "O", "O", "O", "O", "O", "O", "O", "O", "O", "O", "O", "O", "O", "O", "O", "O", "O", "O", "O", "O", "O", "O", "O", "O", "O", "O", "O", "O", "O", "O", "O", "O", "O", "O", "O", "O", "O", "O", "Ti", "Ti", "Ti", "Ti", "Ti", "Ti", "Ti", "Ti", "Ti", "Ti", "Ti", "Ti", "Ti", "Pb", "Pb", "Pb", "Pb", "Pb", "Pb", "Pb", "Pb", "Pb", "Pb", "Pb", "Pb", "Pb"], "cell": [[5.708, 0.0, 0.0], [0.0, 5.708, 0.0], [0.014102, 0.0, 46.363134]], "positions": [[1.406874, 1.372068, 46.249407], [1.427726, 1.424602, 7.513123], [1.338765, 1.538092, 15.299301], [4.289178, 1.423309, 7.989593], [4.200029, 1.319795, 15.751581], [1.382711, 4.233735, 46.273748], [1.429078, 4.284691, 7.513131], [1.562841, 4.409468, 15.226219], [4.29053, 4.283398, 7.989601], [4.439161, 4.165141, 15.708005], [0.19047, -0.030268, 2.003858], [0.365143, 0.000192, 9.691537], [0.325209, -0.061041, 17.428322], [2.600254, 2.786658, 1.947216], [2.501678, 2.854192, 9.686868], [2.553428, 2.972826, 17.410555], [1.658126, 1.223133, 4.09239], [1.437742, 1.430691, 11.865274], [1.584988, 1.321494, 19.438191], [4.538311, 1.663525, 3.696695], [4.28429, 1.429398, 11.388804], [4.396303, 1.57891, 19.139028], [1.301557, 4.115194, 4.095948], [1.439095, 4.278602, 11.865282], [1.30718, 4.163569, 19.618912], [4.12453, 4.467728, 3.697607], [4.285642, 4.277309, 11.388812], [4.140059, 4.456751, 19.224507], [5.357573, 5.736601, 5.81846], [5.358242, 5.707808, 13.562549], [3.167424, 2.859281, 5.824338], [3.221707, 2.853808, 13.567219], [3.103424, 2.826689, 21.291823], [0.141953, -0.03753, 0.081421], [0.005128, 0.0, 7.751362], [0.216, 0.011654, 15.457924], [2.859128, 2.854, 7.751362], [3.095649, 2.841541, 15.529702], [0.260457, -0.030346, 3.960637], [0.007692, 0.0, 11.627043], [-0.198073, 0.062567, 19.327723], [3.114178, 2.890722, 3.834781], [2.861692, 2.854, 11.627043], [2.67925, 2.873503, 19.383443], [3.022106, 5.782529, 1.943716], [2.887715, 5.707887, 9.688571], [2.849468, 5.693972, 17.381338], [5.864762, 2.798945, 1.928065], [5.687105, 2.853887, 9.689835], [5.757869, 2.906353, 17.445413], [2.911914, 0.005903, 5.876554], [2.83567, 0.000113, 13.565516], [0.078768, 2.805443, 5.837265], [0.036279, 2.854113, 13.564252], [-0.131252, 2.926934, 21.442469], [1.528224, 1.420872, 23.180735], [1.440832, 1.427268, 30.814319], [1.357719, 1.413599, 38.562238], [4.332453, 1.435256, 23.346792], [4.294832, 1.426732, 31.085009], [4.221252, 1.419382, 38.739745], [4.249478, 1.39941, 0.092551], [1.496953, 4.277347, 23.115196], [1.441372, 4.281268, 30.814319], [1.360628, 4.281161, 38.564766], [4.322093, 4.339483, 23.29246], [4.295372, 4.280732, 31.085009], [4.226888, 4.266597, 38.742884], [4.226097, 4.263342, 0.114224], [0.195582, 5.695987, 25.151823], [0.181515, 5.707993, 32.876348], [-0.048481, 5.697892, 40.592293], [2.904163, 2.89511, 25.152655], [2.700689, 2.853993, 32.876348], [2.677331, 2.832286, 40.598064], [1.522358, 1.435269, 27.156791], [1.440832, 1.427268, 34.938377], [1.352018, 1.399989, 42.579613], [4.371015, 1.44368, 27.009935], [4.294832, 1.426732, 34.667686], [4.204573, 1.396387, 42.479794], [1.517777, 4.287424, 27.177499], [1.441372, 4.281268, 34.938377], [1.352276, 4.255473, 42.570762], [4.370267, 4.28924, 27.029072], [4.295372, 4.280732, 34.667686], [4.209168, 4.267792, 42.466602], [5.680619, 0.121087, 21.266613], [5.687012, 0.008694, 29.016839], [5.554689, 7e-06, 36.729715], [5.521955, -0.041323, 44.447795], [3.069055, 2.852999, 29.020333], [3.035515, 2.854007, 36.729715], [2.827865, 2.831748, 44.464839], [-0.22256, 0.039333, 23.242951], [0.014102, 0.0, 30.949664], [0.156418, -0.007424, 38.639082], [2.683792, 2.864063, 23.209992], [2.868102, 2.854, 30.949664], [3.052434, 2.847194, 38.671355], [3.046537, 2.833435, 0.094479], [-0.188468, 0.018038, 27.080886], [0.014102, 0.0, 34.803032], [0.192373, -0.024527, 42.512025], [2.689502, 2.869037, 27.096225], [2.868102, 2.854, 34.803032], [3.064069, 2.840179, 42.538553], [2.569143, 5.728898, 25.177013], [2.909116, 5.707972, 32.876348], [3.180647, 5.702815, 40.590564], [5.388668, 2.902257, 25.122352], [5.681088, 2.853972, 32.876348], [6.019896, 2.837632, 40.59601], [2.561284, 0.008005, 21.424294], [2.619224, 0.011886, 29.039976], [2.827088, 2.8e-05, 36.729715], [3.115258, -0.005569, 44.44155], [-0.16359, 2.871296, 29.008966], [0.055116, 2.854028, 36.729715], [0.350428, 2.823321, 44.45753]]}}, "run_times": ["r²SCAN relaxation of a strained layer in the DFT code, 4 runs (20 atoms): 26 to 37 s each on 16 vCPUs (AMD EPYC).", "r²SCAN bands and permittivity of a strained layer in the DFT code, 2 runs (20 atoms): 70 to 126 s each on 16 vCPUs (AMD EPYC, Intel Xeon).", "r²SCAN, HSE06, dielectric-dependent hybrid and spin–orbit levels of a strained layer in the DFT code, 2 runs (20 atoms): 97 to 212 s each on 16 vCPUs (AMD EPYC, Intel Xeon).", "r²SCAN relaxation of the superlattice (120 atoms): 822 s on 16 vCPUs (Intel Xeon)."]}